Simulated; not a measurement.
{"property": "capture of carriers at a defect's level", "host": "crystalline InGaZnO₄, with Ga and Zn ordered in rows", "formula": "InGaZnO4", "space_group": "P2/m", "defect": "Ga on a site of Zn next to an interstitial O", "symbol": "Ga_Zn–O_i", "level": "(0/-1)", "series": ["Capture at the levels of Ga_Zn–O_i in crystalline InGaZnO₄, with Ga and Zn ordered in rows", "Capture at the (0/-1) level of Ga_Zn in crystalline InGaZnO₄, with Ga and Zn ordered in rows, alone and with a neighbouring defect", "Capture at the (0/-1) level of O_i in crystalline InGaZnO₄, with Ga and Zn ordered in rows, alone and with a neighbouring defect"], "method": "Every value is calculated by DFT, and not measured, in our plane-wave PAW DFT code. Each is under its method's name: the screened hybrid HSE06; DD-r²SCAN, which is r²SCAN with a share of 1/ε∞ = 0.247 of unscreened exact exchange; the middle-range hybrid HISS; or plain r²SCAN, whose gap is too narrow. The cell has 168 sites, on r²SCAN's lattice, with one mean-value k-point and smooth cutoffs centred on 510 eV (HSE06 and HISS) and 540 eV (DD-r²SCAN and r²SCAN). Each charge's start came from a search of many sites, shapes and spins in r²SCAN and HSE06, on an earlier build. HSE06 relaxed those starts. To find two states that a downhill path joins, one charge's structure is then given the other charge and relaxed. Each method relaxed both states at those spins, and followed each along the line through the minima, with closed shells kept unpolarised. Lower electronic states were searched for at both minima's structures, and not at the other points. The points take a looser SCF tolerance than the default, which moved a test's energy by under 0.2 meV. Where the carrier leaves its orbital on the defect, the difference of the two curves is extended as a straight line. Levels have Kumagai and Oba's correction (Phys. Rev. B 89, 195205), and count from that method's own band edges. The ions beyond the cell are added, as a second vibration that a point charge displaces, to the relaxation energies, Huang–Rhys factors, light, barriers and cross-sections. Cross-sections follow Alkauskas, Yan and Van de Walle (Phys. Rev. B 90, 075202), on each method's anharmonic curves. All take HSE06's electron–phonon coupling with the bands within 26 meV of the edge, uncorrected for the cell's charge, and a point charge's Sommerfeld factor at HSE06's harmonic mean mass. That analysis is by our own code. There is no spin–orbit coupling, dispersion term, vibrational entropy or narrowing of the gap by vibrations.", "lab_check": {"result": "This kind missed most of the marks that were set before it was compared with measurements. Only its levels passed. The figures are HSE06's, mostly for Si, Ge and GaN, and no gate oxide or silicon nitride was checked.", "levels": "Passed in HSE06 and DD-r²SCAN, and missed in the other two. 55 of 57 were found, and missed by 0.13 eV on average (10% of the gap), and by up to 0.67. DD-r²SCAN's missed by 0.13, HISS's by 0.18 and r²SCAN's by 0.28. Differences within a host missed by 0.14 eV, which is 90% of their mean size, though those over 0.2 eV had the right sign in 93% of pairs. The only three in oxides (Ga₂O₃ and ZnO) were all about 0.4 eV too shallow (34 to 71% of their depth). HSE06's gaps of GaN and AlN are 8% too narrow, and the other hybrids' 5 to 16% too wide. Oxides' gaps may be further off.", "relaxation_energies": "Missed. 20 were too large by 0.17 eV on average (53% of the measured mean), as an offset and not a factor, and the other hybrids' were larger still. In GaN about 0.07 eV of that comes from how the measured ones are defined. Changes within a host were good to 28%, and those over 0.1 eV had the right sign in 96% of pairs. Ten phonon energies were 37% too low, largely as they leave out the ions beyond the cell.", "light": "Missed. All 16 energies were too low, by 0.45 eV on average (17%; DD-r²SCAN's missed by 12% and HISS's by 11%) and by up to 1.3 in ZnO, though changes over 0.2 eV within a host all had the right sign. Ten widths in GaN were within 11% on average, but their order was unreliable.", "cross_sections": "Missed badly. 30 of 44 got a value. The 16 that release under three times their relaxation energy were off by a median factor of 10, and by up to 10⁵. The other 14 were off by a median factor of about 6,000, and by up to 10¹⁰ or more, nearly all too low, as were all 7 at attractive centres.", "barriers": "Missed. The cross-sections' own had a value for only 11, which missed by 0.02 eV on average, or as much as their size. Of the 16 classical barriers on the curves, 8 were under 0.1 eV, and the rest were 0.12 to 2.3 eV. So a high barrier or a small cross-section here doesn't show that the real capture is slow."}, "known_error": "A random sample, of 69 levels of 25 defects, was repeated in HSE06 in a cell about twice as large, at one k-point. In gaps over 2 eV the levels moved by 0.3% of the gap on average, the relaxation energies by 1.5% of their mean and the barriers by 5% of theirs. In narrower gaps those were 1.3%, 7% and 27%, the last mostly in a few cases. Cross-sections typically moved under twofold, but at worst by over 10⁵ (in Ge). By the later, fuller set of those repeats, about one in nine distances between the minima, and one in seven Huang–Rhys factors, moved by 10% or more. Searching 26 crossings in all coordinates changed their barriers by about 20% of their mean, and lowered 5 by over 0.1 eV. In a small cell, VASP's HSE06 repeated 172 sums of the two relaxation energies to 0.3% of their mean in the wider gaps, and to 0.5% in the narrower. In one more it ended in another electronic state, and was 55% higher. A barrier that rests on an extended curve is rough. Searching 61 defects again, with three times the random moves, found a lower state at 7 of their 183 stable charges (4%).", "definitions": "Q is the mass-weighted distance along the straight line from the higher charge's minimum (x = 0) to the lower's (x = 1). A charge's relaxation energy is its energy at the other's structure above its own minimum. Its phonon energy is from the cell's curvature along Q about that minimum, and its Huang–Rhys factor counts the phonons in its relaxation. A barrier on the curves is the least classical energy at which the two states meet, with the carrier at its band's edge. Tunnelling or a crossing off the line can make a real activation energy far lower, and a repulsive centre's field adds to it. Marcus's is (released − λ)²/4λ, for the mean relaxation energy λ, where the two are within twofold. A capture is inverted if it releases more than the final charge's relaxation energy. Light's energies are vertical ones, between the level and that band's edge. They're given where they lie in the gap and both charges keep the carrier on the defect, and don't show that it glows. A width is at half height, for a Gaussian. It takes one vibration along the line for all those in the cell, and so is narrower than they would give wherever soft and stiff ones both take part. A cross-section is for direct capture by many phonons alone, into one final structure, and is the coefficient over √(3kT/m), with the density-of-states mass. It leaves out capture through excited or hydrogen-like states, other vibrations, Auger capture and light, so a real one can be far larger. The carrier is taken to be in its band, though many oxides trap holes by themselves. A host's atom between the sites, with an empty site beside it, has sometimes just swung aside by about 1 Å, with its bonds whole. A small v is a vacancy.", "notes_with_values_in_HSE06_unless_they_name_another_method": ["Some of these results are doubtful; see the notes after them."], "band_gap_eV": {"HSE06": 3.02, "DD-r²SCAN": 4.08, "HISS": 4.04, "r²SCAN": 1.79}, "level_above_valence_band_eV": {"HSE06": 1.71, "DD-r²SCAN": 2.29, "HISS": 2.17, "r²SCAN": 0.9}, "distance_between_the_minima_u½Å": {"HSE06": 4.26, "DD-r²SCAN": 4.14, "HISS": 4.14, "r²SCAN": 4.31}, "longest_move_of_an_atom_Å": {"HSE06": 0.34, "DD-r²SCAN": 0.28, "HISS": 0.3, "r²SCAN": 0.39}, "part_of_each_relaxation_energy_from_ions_beyond_the_cell_eV": 0.26, "states": [{"charge": 0, "net_spin_μB": 1, "structure_in_HSE06": "One Ga lies on a 5-fold site of Zn, with 6 O at 1.88 to 2.33 Å. One O lies between the sites, with 2 Ga at 1.81 to 1.88 Å, 1 O at 2.09 Å and 1 Zn at 2.30 Å. Those two atoms are 1.88 Å apart. Of the host's other atoms, these have drawn apart: Ga–O from 1.89 to 3.08 Å.", "relaxation_energy_eV": {"HSE06": 1.23, "DD-r²SCAN": 1.36, "HISS": 1.46, "r²SCAN": 0.85}, "phonon_energy_meV": {"HSE06": 25, "DD-r²SCAN": 27, "HISS": 28, "r²SCAN": 20}, "Huang_Rhys_factor": {"HSE06": 43.0, "DD-r²SCAN": 45.0, "HISS": 47.0, "r²SCAN": 33.0}}, {"charge": -1, "net_spin_μB": 0, "structure_in_HSE06": "One O lies between the sites, with 2 Ga at 1.77 to 1.89 Å and 1 Zn at 2.05 Å. One Ga lies on a 5-fold site of Zn, with 6 O at 1.82 to 2.31 Å. One O lies between the sites, with 2 Ga at 1.78 to 1.82 Å and 1 Zn at 1.99 Å. A 4-fold site of O is empty, 1.14 Å from the O, 1.96 Å from the Ga and 1.67 Å from the O.", "relaxation_energy_eV": {"HSE06": 1.77, "DD-r²SCAN": 1.88, "HISS": 2.01, "r²SCAN": 1.29}, "phonon_energy_meV": {"HSE06": 27, "DD-r²SCAN": 29, "HISS": 30, "r²SCAN": 23}, "Huang_Rhys_factor": {"HSE06": 60.0, "DD-r²SCAN": 60.0, "HISS": 62.0, "r²SCAN": 49.0}}], "electron_capture": {"reaction": "Ga_Zn–O_i(0) + e⁻ → Ga_Zn–O_i(-1)", "centre": "neutral", "energy_released_eV": {"HSE06": 1.31, "DD-r²SCAN": 1.79, "HISS": 1.88, "r²SCAN": 0.9}, "barrier_on_the_curves_eV": {"HSE06": 0.03, "DD-r²SCAN": 0.0, "HISS": 0.0, "r²SCAN": 0.03}, "Marcus's_barrier_eV": {"HSE06": 0.01, "DD-r²SCAN": 0.0, "HISS": 0.0, "r²SCAN": 0.01}, "absorbed_light_that_frees_the_carrier_eV": {"HSE06": 2.54, "DD-r²SCAN": 3.15, "HISS": 3.34, "r²SCAN": 1.75}, "doubts_on_the_cross_section": "With the coupling at Ga_Zn–O_i(0) instead, HSE06 gives 4.2e-16 cm².", "direct_multiphonon_cross_section_at_300_K_cm²": {"HSE06": 3.8e-17, "DD-r²SCAN": 9.8e-17, "HISS": 8.9e-17, "r²SCAN": 4.3e-17}, "its_range_among_the_hybrids_in_decades": 0.4, "in_HSE06": {"coupling_eV_per_u½Å": 0.0026, "coupling_taken_at": "Ga_Zn–O_i(-1)", "Sommerfeld_factor_at_300_K": 1.0, "coefficient_at_300_K_cm³_per_s": 8.8e-10, "cross_section_cm²": {"150 K": 4.1e-17, "450 K": 3.3e-17}, "its_activation_energy_near_300_K_eV": -0.01}}, "hole_capture": {"reaction": "Ga_Zn–O_i(-1) + h⁺ → Ga_Zn–O_i(0)", "centre": "attractive", "energy_released_eV": {"HSE06": 1.71, "DD-r²SCAN": 2.29, "HISS": 2.17, "r²SCAN": 0.9}, "barrier_rests_on_an_extended_curve_in": "r²SCAN", "barrier_on_the_curves_eV": {"r²SCAN": 0.0}, "Marcus's_barrier_eV": {"HSE06": 0.01, "DD-r²SCAN": 0.07, "HISS": 0.03, "r²SCAN": 0.01}, "emitted_light_eV": {"HSE06": 0.48, "DD-r²SCAN": 0.93, "HISS": 0.71}, "its_width_at_0_K_eV": {"DD-r²SCAN": 0.43, "HISS": 0.45}, "doubts_on_the_cross_section": "An attractive centre often captures much faster through its hydrogen-like states.", "direct_multiphonon_cross_section_at_300_K_cm²": {"HSE06": 3.2e-16, "DD-r²SCAN": 1.2e-18, "HISS": 3.7e-17, "r²SCAN": 4.1e-15}, "its_range_among_the_hybrids_in_decades": 2.4, "in_HSE06": {"coupling_eV_per_u½Å": 0.0016, "coupling_taken_at": "Ga_Zn–O_i(0)", "Sommerfeld_factor_at_300_K": 18.0, "coefficient_at_300_K_cm³_per_s": 2.6e-09, "cross_section_cm²": {"150 K": 3.8e-16, "450 K": 3.3e-16}, "its_activation_energy_near_300_K_eV": 0.0}}, "agreement_between_methods": {"the_level_lies": {"in the gap's upper half": "HSE06, DD-r²SCAN, HISS and r²SCAN"}, "the_lower_barrier_on_the_curves_is": {"the electron's": "HSE06, DD-r²SCAN and HISS", "neither, within 0.05 eV or both too high": "r²SCAN"}, "the_electron's_capture_is": {"not inverted": "HSE06, DD-r²SCAN, HISS and r²SCAN"}, "the_hole's_capture_is": {"inverted": "HSE06, DD-r²SCAN, HISS and r²SCAN"}, "range_of_λ_among_the_hybrids_as_percent_of_its_mean": 14}, "atoms_in_HSE06": {"orbital_that_takes_the_carrier": "By Löwdin's projections at x = 0.5 and one k-point, which can make like atoms differ, it has 46% on O1 (mostly p) and 32% on O4 (mostly p), and 1% on the half of the atoms that is furthest from the defect.", "bonds_and_near_distances_that_change_most_Å_from_0_to_-1": ["In1–O10 3.047 → 2.525", "O1–O4 2.08 → 2.51", "Zn1–O1 2.299 → 1.985", "Ga4–O11 2.251 → 2.423", "Ga3–O3 2.281 → 2.125", "In1–O13 2.263 → 2.366", "Ga5–O12 2.226 → 2.315"], "columns": "atom | place at x = 0, in Å from the defect's middle | move to x = 1, in Å | moments at x = 0 and 1, in μB | Bader charges likewise", "nearest_atoms": ["Ga1 | 0.28 0.89 -0.11 | -0.11 -0.08 0.07 | 0.01 0.00 | 2.05 2.05", "O1 | -0.28 -0.89 0.11 | 0.21 -0.11 -0.06 | 0.51 0.00 | -1.01 -1.33", "Ga2 | -1.41 -2.30 -0.07 | 0.07 0.05 0.03 | 0.01 0.00 | 1.99 1.97", "O2 | 0.34 2.75 0.17 | 0.01 -0.02 0.03 | 0.00 0.00 | -1.35 -1.35", "O3 | 1.99 0.08 0.20 | 0.03 0.08 0.10 | 0.01 0.00 | -1.34 -1.36", "O4 | -1.55 0.74 0.43 | -0.07 0.17 0.13 | 0.37 0.00 | -1.12 -1.35", "O5 | 0.18 0.86 -2.03 | -0.02 0.00 0.03 | 0.00 0.00 | -1.32 -1.32", "Zn1 | 1.75 -1.95 -0.06 | -0.07 0.03 0.01 | 0.02 0.00 | 1.40 1.39", "O6 | 0.37 0.93 2.22 | 0.00 0.00 0.04 | 0.00 0.00 | -1.34 -1.35", "O7 | 0.19 -3.26 0.20 | -0.04 -0.12 0.07 | 0.03 0.00 | -1.33 -1.35", "O8 | -1.55 -2.06 2.10 | 0.01 0.03 0.01 | 0.00 0.00 | -1.34 -1.34", "Zn2 | -1.46 -0.07 2.39 | -0.01 0.03 -0.03 | 0.00 0.00 | 1.38 1.38", "O9 | -1.51 -2.10 -2.00 | 0.01 0.00 0.00 | 0.00 0.00 | -1.33 -1.33", "Ga3 | 1.93 -0.07 2.48 | 0.02 0.01 -0.06 | 0.00 0.00 | 1.99 2.00", "O10 | -3.24 0.83 2.34 | -0.02 0.01 0.34 | 0.01 0.00 | -1.34 -1.34", "Ga4 | 0.19 -5.07 -0.07 | -0.01 -0.06 -0.05 | 0.00 0.00 | 1.98 1.97", "O11 | 0.14 -4.98 2.18 | -0.01 -0.04 0.12 | 0.00 0.00 | -1.34 -1.35", "Ga5 | -4.85 3.74 -0.08 | -0.04 0.03 -0.05 | 0.00 0.00 | 1.99 1.98", "In1 | -3.10 0.83 5.38 | -0.02 0.00 -0.19 | 0.00 0.00 | 1.98 1.98", "O12 | -4.84 3.69 2.15 | -0.02 0.01 0.04 | 0.00 0.00 | -1.34 -1.34", "O13 | -1.45 1.78 6.60 | 0.00 0.00 -0.03 | 0.00 0.00 | -1.34 -1.34"]}, "curves_in_HSE06": {"columns": "x | Q in u½Å | the cell's energy in eV above its own minimum, of Ga_Zn–O_i(0) | of Ga_Zn–O_i(-1). Brackets mark a point that the curve leaves out, as one charge's electrons are changing their state there or before it, and a dash one that wasn't obtained.", "points": ["-1.15 | -4.91 | (2.188) | –", "-0.88 | -3.76 | 1.430 | (4.055)", "-0.62 | -2.63 | 0.635 | (3.457)", "-0.34 | -1.46 | 0.179 | (2.627)", "0.00 | 0.00 | 0.000 | 1.510", "0.25 | 1.07 | 0.077 | 0.846", "0.50 | 2.13 | 0.285 | 0.376", "0.75 | 3.20 | 0.592 | 0.095", "1.00 | 4.26 | 0.972 | 0.000", "1.30 | 5.56 | 1.512 | 0.155", "1.59 | 6.78 | (2.144) | 0.636", "1.85 | 7.88 | – | 1.452", "2.08 | 8.89 | – | 2.670"]}, "host_crystal": {"primitive_cell_Å": ["6.6346 0.0248 0.0275", "-1.6479 2.8543 0.0000", "1.6985 0.9806 8.6074"], "supercell_matrix": [[-2, -3, 1], [0, 3, -1], [-1, -3, -1]], "nearest_image_Å": 13.2, "means_over_directions_in_r²SCAN": {"optical_permittivity": 4.05, "static_permittivity": 11.9, "mean_longitudinal_optical_phonon_meV": 70}, "masses_of_one_band_and_valley_in_HSE06": {"electron": {"density_of_states": 0.25, "harmonic_mean": 0.25}, "hole": {"density_of_states": 2.1, "harmonic_mean": 1.7}}}, "notes_on_the_results": {"notes_with_values_in_HSE06_unless_they_name_another_method": ["Ga_Zn–O_i(0) is never the lowest charge (a negative U), by at least 0.37 eV: +1 and -1 are equal at 2.08 eV from the valence band's edge."]}, "run_times": ["HSE06 relaxation and search for lower electronic states in our DFT code, 3 runs (169 atoms): 22 to 36 s each on one H100.", "HSE06 in our DFT code: both charges' relaxations, the points of both curves, and the searches for lower electronic states (169 atoms): 196 s on one H100.", "HSE06 relaxation of the perfect supercell, and band edges in the primitive cell, in our DFT code (168 atoms): 20 s on one H200.", "HSE06 electron–phonon couplings with the band edges in our DFT code (169 atoms): 171 s on one H100.", "DD-r²SCAN in our DFT code: both charges' relaxations, the points of both curves, and the searches for lower electronic states (169 atoms): 300 s on one H100.", "DD-r²SCAN relaxation of the perfect supercell, and band edges in the primitive cell, in our DFT code (168 atoms): 27 s on one H200.", "HISS in our DFT code: both charges' relaxations, the points of both curves, and the searches for lower electronic states (169 atoms): 329 s on one H100.", "HISS relaxation of the perfect supercell, and band edges in the primitive cell, in our DFT code (168 atoms): 41 s on one H200.", "r²SCAN in our DFT code: both charges' relaxations, the points of both curves, and the searches for lower electronic states (169 atoms): 934 s on 32 vCPUs (AMD EPYC 9755).", "r²SCAN relaxation of the perfect supercell, and band edges in the primitive cell, in our DFT code (168 atoms): 18 s on 32 vCPUs (AMD EPYC)."]}